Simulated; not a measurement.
{"formula": "NiAu6Zn2", "space_group": "C2/m", "property": "plasma frequency and Fermi velocity", "method": {"name": "r²SCAN", "program": "The DFT code and BoltzTraP2 26.3.1", "known_error": "In our tests on 28 metals, its plasma frequencies missed the measured ones by 13% in the median and were mostly too high, most of all in the magnets Fe and FeSn, at 1.7 and 2.6 times the measured."}, "notes": ["BoltzTraP2 interpolated the bands from 2921 irreducible k-points. The sums over the Fermi surface are at 300 K, without spin–orbit coupling. The plasma frequency is Drude's, unscreened. All electrons are taken to have one mean free path λ, which isn't calculated. Correlations that make electrons heavier are left out."], "structure": {"cell": {"a": 8.612, "b": 4.088, "c": 8.424, "beta": 104.65}, "sites": [["Ni", "2a", 0, 0, 0], ["Au", "4i", 0.0015, 0, 0.6876], ["Au", "4i", 0.3331, 0, 0.4423], ["Au", "4i", 0.3372, 0, 0.096], ["Zn", "4i", 0.3356, 0, 0.7819]], "relaxed_in": "r²SCAN", "starting_structure": "a calculated one from the Alexandria database"}, "values": {"plasma_frequency_eV": 6.33, "rms_fermi_velocity_1e5_m_per_s": 9.16, "resistivity_times_mean_free_path_1e-16_ohm_m2": 11.7, "lowest_plasma_frequency_eV": 4.69, "highest_plasma_frequency_eV": 7.25, "resistivity_times_mean_free_path_along_best_axis_1e-16_ohm_m2": 8.93, "resistivity_times_mean_free_path_along_worst_axis_1e-16_ohm_m2": 20.6}, "ground_state": {"method": "r²SCAN", "program": "dft", "energy_above_hull_meV_per_atom": 38, "magnetic_order": "none"}, "notes_on_the_results": {"notes": ["The plasma frequency is 7.25 eV along a, 6.74 along b and 4.69 normal to the ab plane, with a root mean square of 6.33. On their own k-mesh, these sums have 0.29 states per eV and atom at the Fermi level.", "The resistivity times λ is 8.93 × 10⁻¹⁶ Ω m² along a, 10.4 along b and 20.6 normal to the ab plane, with a harmonic mean of 11.7."]}, "run_times": {"this_property": ["r²SCAN single point with band energies, 8 runs (9 atoms, 300 k-points): from 13 s (bands at 164 k-points) to 34 s (bands at 1,460 k-points) on 16 vCPUs (AMD EPYC), summing to 3.0 min.", "BoltzTraP2, band interpolation and Boltzmann transport, 4 runs (9 atoms, 6 bands): from 13 s (164 irreducible k-points) to 55 s (2,921 irreducible k-points) on 4 vCPUs (Intel Xeon), summing to 1.7 min.", "Together these used 55 vCPU-minutes."]}}